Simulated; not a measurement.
{"formula": "VMo", "space_group": "Imma", "property": "electric field gradients and quadrupole couplings", "method": {"name": "r²SCAN", "program": "dft", "known_error": "In our tests on 74 crystals, 83 quadrupole couplings of various elements lay typically 10% from the measured ones, and within 25% four times in five, though small ones can be far off."}, "notes": ["The gradients are for atoms at rest. Vzz is the tensor's principal value of largest size. A coupling is the size of eQVzz/h, for the isotope's tabulated quadrupole moment Q (Stone, IAEA, INDC(NDS)-0833, 2021)."], "caution": "Some of these results are doubtful; see the notes after them.", "structure": {"cell": {"a": 3.066, "b": 4.261, "c": 8.789}, "sites": [["V", "4e", 0, 0.25, 0.1227], ["Mo", "4e", 0, 0.25, 0.6262]], "relaxed_in": "r²SCAN", "starting_structure": "a calculated one from the Alexandria database"}, "values": {"sites": {"V": {"Vzz_1e21_V_per_m2": -0.5, "asymmetry": 0.15, "Vzz_axis": "along b", "isotope": "51V", "quadrupole_coupling_size_MHz": 0.627, "highest_NQR_line_MHz": 0.134}, "Mo": {"Vzz_1e21_V_per_m2": 1.35, "asymmetry": 0.95, "isotope": "95Mo", "quadrupole_coupling_size_MHz": 0.719, "highest_NQR_line_MHz": 0.192}}}, "ground_state": {"method": "r²SCAN", "program": "dft", "energy_above_hull_meV_per_atom": 0, "magnetic_order": "none"}, "notes_on_the_results": {"notes": ["By Löwdin's projections, V's d orbitals hold 3.91 electrons, and dxy + dx²−y² − (dxz + dyz)/2 − dz² is −0.06, with z along the axis of Vzz. These counts move charge from anions to cations, so they compare only between sites with like neighbours, and to about 0.03 electron. A positive imbalance makes Vzz more positive, but uneven p orbitals, which aren't counted, often outweigh it.", "At Mo, a coarser mesh of k-points may change the gradient by up to a quarter, or by 0.04 × 10²¹ V/m² where it is small.", "Where the asymmetry is near 1, Vzz's sign and axis say little."]}, "run_times": {"this_property": ["r²SCAN single point with electric field gradients, 2 runs (4 atoms): 7 s (8,192 k-points) and 42 s (17,496 k-points) on 16 vCPUs.", "r²SCAN single point (4 atoms, 3,888 k-points): 30 s on 4 vCPUs (Intel Xeon).", "Together these used 15 vCPU-minutes."]}}